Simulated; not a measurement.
{"formula": "Sc2FeCo2", "space_group": "Immm", "property": "magnetocrystalline anisotropy and orbital moments", "method": {"name": "r²SCAN with spin–orbit coupling, in the projected form, by second variation, summed by tetrahedra", "program": "dft", "known_error": "On 20 ferromagnetic metals in our tests, given their measured structures and orders, it had the measured easy direction for 16 and the anisotropy constant within a factor of two for 10, but another order can reverse its sign. r²SCAN has no unique form for spins that can tilt. On 60 random magnets with small cells, in the DFT code but with smearing, older PAW data and coarser k-meshes, the spin–orbit part in its multicollinear form, which we trust less, differed from the projected form's by a median of 21%, and had the other sign for 6. In the projected form, second variation came within 10% of self-consistent runs for 56 of the 58 of those that had both."}, "notes": ["The anisotropy is for 0 K, and includes the dipolar energy. We haven't tested the orbital moments against measurements.", "The remaining notes are on the crystal's structure and ground state.", "r²SCAN puts the magnetic metals Cr, Fe and Co too low in energy beside many of their compounds, so one that has been made can seem unstable, most of all where that element is among its competing phases.", "r²SCAN can give a metal moments that are too large, or that the real one lacks, and can choose the wrong order."], "values": {"anisotropy_constant_MJ_per_m3": 0.84, "anisotropy_energy_meV_per_magnetic_atom": 0.14, "easy_axis": "c", "hard_axis": "a", "direction_is_clear_of_the_k_point_error": true, "orbital_moments_μB": {"spins along c": {"Sc": -0.004, "Fe": 0.045, "Co": 0.059}, "spins along b": {"Sc": -0.003, "Fe": 0.051, "Co": 0.053}}}, "structure": {"cell": {"a": 3.876, "b": 5.043, "c": 7.916}, "sites": [["Sc", "4i", 0, 0, 0.2959], ["Fe", "2b", 0, 0.5, 0.5], ["Co", "4g", 0, 0.2726, 0]], "relaxed_in": "r²SCAN", "starting_structure": "a calculated one from the Alexandria database"}, "ground_state": {"method": "r²SCAN", "program": "dft", "energy_above_hull_meV_per_atom": 94, "magnetic_order": "antiferromagnetic"}, "notes_on_the_results": {"notes": ["In the calculated order, spins are parallel out to 3.88 Å, and opposed in all of the Co–Fe pairs at 4.12 Å and in none at 4.15 Å. The real crystal's pattern can be another.", "Spin–orbit coupling is added to the collinear state by second variation. In r²SCAN the spin moments within atomic spheres are Sc ±0.04, Fe ±2.72, Co ±1.34 μB. The magnetic atoms are taken to be those of Fe and Co.", "The easiest direction is c. Spins along b cost 0.136 meV per magnetic atom more, and along a, the hardest, 0.173. The barrier between the first two is K = 0.84 MJ/m³, to within about 0.01 from the k-points and how they are summed.", "In meV per magnetic atom, the energy along b less that along c is made of +0.182 from spin–orbit coupling in second variation with smearing, +0.004 from removing the smearing and −0.051 from the dipolar fields between the atoms (without a sample's shape). Half the change in each element's spin–orbit energy is Sc +0.004, Fe +0.028, Co +0.148. That splits what two elements cause together equally between them, and would add up to the first part if second order were exact.", "Orbital moments are means over a site's atoms, projected on orthogonalised (Löwdin) atomic orbitals, in second variation, and positive where parallel to the atom's spin.", "The dipolar part is summed over the spin density of the run without spin–orbit coupling. It leaves out each atom's field on itself, taking an atom to be all the points that lie nearest to it. With touching spheres as the atoms, it would be −0.053 meV per magnetic atom, in place of −0.051.", "In its projected form, r²SCAN sees the spin density only along the direction that is being tested, so a tilt of the spins away from that direction has no exchange field.", "The finest k-mesh has 2,048 points. The directions' energies are summed on it by tetrahedra, which have no smearing but converge more slowly with the k-mesh. The density, the spin and orbital moments and the elements' shares have a Gaussian smearing of 0.1 eV. The PAW data and the cutoff, of 561 eV, are the defaults of the DFT code."]}, "run_times": {"this_property": ["r²SCAN single point (10 atoms, 256 k-points, spin-polarised): 21 s on 4 vCPUs (Intel Xeon).", "NumPy and SciPy, dipolar sum over the spin density: 4 s on 4 vCPUs (Intel Xeon).", "r²SCAN single point with force-theorem magnetic anisotropy, continued from the converged state (10 atoms, 256 k-points, 2,048-point k-mesh for the non-self-consistent bands, spin-polarised): 4.6 min on 4 vCPUs (Intel Xeon).", "Together these used 20 vCPU-minutes."]}}